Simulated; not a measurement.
{"formula": "InCrTeO6", "space_group": "P-31c", "property": "phonon spectrum", "method": {"name": "harmonic phonons by finite displacements in r²SCAN+U", "program": "The DFT code for the forces and phonopy 4.13 for the interpolation, with our own scripts for the force constants and sums", "known_error": "In our tests of r²SCAN on magnetic insulators, mostly with a U, the highest optical frequency at Γ, without any longitudinal shift, was typically 1% from the measured one and at worst 35% (17 crystals), and the entropy, which lacks the spins' part, up to 22% too low (4)."}, "notes": ["The force constants are from frozen waves at 6 distinct wavevectors, on a superlattice that is at least 10 Å across.", "Its magnetic state has less symmetry than its space group, as has any distortion that comes with it, which can split modes, and where it makes two kinds of one named point, the softer is listed.", "The LO–TO splitting is from Born charges and ε∞ found by perturbation theory with PBEsol+U, on the crystal as relaxed in PBEsol+U, with a U of 2.8 eV on Cr, so the longitudinal modes and the highest frequency are less sure than the rest.", "The sums over the modes are given whether or not the crystal survives to each temperature, and leave out anharmonicity, thermal expansion and the spins' part.", "An instability between the calculated wavevectors could be missed, as could a weak one to a uniform strain.", "The Debye temperature is that of a Debye spectrum with the same mean frequency, and can lie far from the usual one, which rests on the sound waves.", "The dispersion's lines are in the reciprocal axes of the conventional cell, and run from Γ up to the wave that doubles the primitive cell. A point with * is interpolated, which is least sure for the lowest branches, and can make a real mode imaginary. At ζ = 0 the longitudinal modes have their shift for that direction. The moments make some equivalent directions unlike. Each line is only one of those, and its indices don't say which.", "The values leave out spin–orbit coupling.", "The remaining notes are on the crystal's structure and ground state.", "In our tests on oxides, the gap in r²SCAN with a U missed measured ones by 0.5 eV on average, and was about as often too wide as too narrow.", "r²SCAN+U can choose the wrong magnetic order, or give one to a crystal that really has none."], "values": {"has_imaginary_modes": false, "highest_frequency_cm-1": 742, "optical_frequencies_at_gamma_cm-1": [111, 111, 143, 143, 158, 159, 187, 187, 199, 206, 213, 235, 235, 282, 282, 317, 337, 339, 339, 361, 361, 377, 380, 380, 390, 390, 407, 499, 499, 500, 500, 526, 527, 528, 529, 541, 547, 586, 588, 588, 599, 617, 617, 623, 664, 664, 690, 690, 711, 716, 741], "frequencies_at_zone_boundary_cm-1": {"A": [65, 65, 65, 65, 101, 101, 173, 173, 173, 173, 202, 202, 222, 222, 256, 256, 256, 256, 322, 322, 352, 352, 352, 352, 386, 386, 386, 386, 395, 395, 500, 500, 500, 500, 528, 528, 528, 528, 553, 553, 594, 594, 598, 598, 598, 598, 680, 680, 680, 680, 713, 713, 739, 739], "M": [88, 118, 118, 132, 140, 143, 144, 150, 153, 163, 176, 207, 210, 227, 255, 267, 274, 281, 298, 318, 322, 331, 338, 338, 349, 366, 386, 389, 400, 414, 503, 512, 515, 521, 521, 522, 526, 535, 537, 549, 606, 623, 624, 625, 629, 634, 636, 642, 682, 684, 699, 710, 725, 731], "L": [108, 108, 122, 122, 138, 138, 143, 143, 165, 165, 190, 190, 215, 215, 256, 256, 288, 288, 311, 311, 322, 322, 338, 338, 358, 358, 387, 387, 408, 408, 510, 510, 512, 512, 525, 525, 533, 533, 543, 543, 603, 603, 618, 618, 637, 637, 658, 658, 674, 674, 704, 704, 728, 728]}, "dispersion_cm-1": {"(ζ, 0, 0)": {"ζ = 0": [0, 0, 0, 111, 111, 143, 144, 158, 159, 187, 199, 200, 206, 213, 235, 236, 282, 282, 317, 337, 339, 357, 361, 361, 377, 380, 380, 390, 390, 407, 499, 500, 500, 516, 526, 528, 529, 541, 547, 586, 588, 588, 596, 599, 617, 623, 652, 664, 664, 690, 711, 716, 726, 741], "ζ = 1/4*": [70, 75, 105, 125, 127, 130, 147, 155, 165, 176, 182, 199, 205, 208, 244, 247, 279, 280, 306, 335, 337, 345, 351, 353, 361, 366, 382, 390, 402, 406, 499, 510, 513, 520, 522, 526, 529, 533, 542, 565, 600, 603, 610, 615, 620, 625, 643, 669, 675, 677, 704, 712, 729, 733], "ζ = 1/2": [88, 118, 118, 132, 140, 143, 144, 150, 153, 163, 176, 207, 210, 227, 255, 267, 274, 281, 298, 318, 322, 331, 338, 338, 349, 366, 386, 389, 400, 414, 503, 512, 515, 521, 521, 522, 526, 535, 537, 549, 606, 623, 624, 625, 629, 634, 636, 642, 682, 684, 699, 710, 725, 731]}, "(ζ, ζ, 0)": {"ζ = 0": [0, 0, 0, 111, 111, 143, 144, 158, 159, 187, 199, 200, 206, 213, 235, 236, 282, 282, 317, 337, 339, 357, 361, 361, 377, 380, 380, 390, 390, 407, 499, 500, 500, 516, 526, 528, 529, 541, 547, 586, 588, 588, 596, 599, 617, 623, 652, 664, 664, 690, 711, 716, 726, 741], "ζ = 1/3*": [116, 116, 132, 132, 132, 146, 147, 149, 154, 172, 179, 179, 231, 231, 231, 254, 282, 282, 301, 301, 335, 335, 357, 357, 360, 361, 365, 365, 401, 414, 503, 512, 512, 513, 513, 514, 533, 536, 545, 545, 612, 612, 625, 625, 633, 640, 640, 654, 676, 676, 705, 705, 725, 732], "ζ = 1/2": [88, 118, 118, 132, 140, 143, 144, 150, 153, 163, 176, 207, 210, 227, 255, 267, 274, 281, 298, 318, 322, 331, 338, 338, 349, 366, 386, 389, 400, 414, 503, 512, 515, 521, 521, 522, 526, 535, 537, 549, 606, 623, 624, 625, 629, 634, 636, 642, 682, 684, 699, 710, 725, 731]}, "(0, 0, ζ)": {"ζ = 0": [0, 0, 0, 111, 111, 143, 143, 159, 187, 187, 199, 201, 206, 221, 235, 235, 282, 282, 318, 337, 339, 339, 361, 361, 377, 380, 380, 390, 390, 407, 499, 499, 500, 500, 526, 527, 528, 529, 547, 561, 586, 588, 588, 599, 617, 617, 664, 664, 690, 690, 711, 716, 723, 741], "ζ = 1/4*": [33, 33, 53, 94, 94, 140, 156, 156, 184, 184, 199, 202, 215, 221, 241, 241, 274, 274, 319, 331, 343, 344, 358, 358, 382, 382, 383, 389, 389, 404, 499, 499, 500, 500, 526, 526, 529, 529, 549, 558, 589, 590, 590, 598, 610, 610, 670, 670, 687, 687, 712, 714, 730, 742], "ζ = 1/2": [65, 65, 65, 65, 101, 101, 173, 173, 173, 173, 202, 202, 222, 222, 256, 256, 256, 256, 322, 322, 352, 352, 352, 352, 386, 386, 386, 386, 395, 395, 500, 500, 500, 500, 528, 528, 528, 528, 553, 553, 594, 594, 598, 598, 598, 598, 680, 680, 680, 680, 713, 713, 739, 739]}}, "density_of_states": {"bin_width_cm-1": 40, "percent_of_modes": [0, 1, 5, 9, 7, 4, 5, 5, 9, 7, 3, 0, 8, 10, 1, 10, 6, 5, 3]}, "mean_frequency_cm-1": 407, "mean_frequency_by_element_cm-1": {"In": 161, "Cr": 336, "Te": 261, "O": 484}, "debye_temperature_of_the_mean_frequency_K": 780, "widest_gap_cm-1": 79, "branch_groups": [{"branches": 30, "range_cm-1": [0, 419], "kinetic_energy_percent": {"O": 47, "In": 20, "Te": 17, "Cr": 16}}, {"branches": 20, "range_cm-1": [498, 690], "kinetic_energy_percent": {"O": 90}}, {"branches": 4, "range_cm-1": [699, 742], "kinetic_energy_percent": {"O": 94}}], "zero_point_energy_meV_per_atom": 75.6, "vibrational_free_energy_meV_per_atom": {"50 K": 76, "100 K": 75, "200 K": 68, "298 K": 54, "600 K": -21, "1000 K": -174}, "vibrational_entropy_J_per_K_mol_atoms": {"50 K": 0.7, "100 K": 3.3, "200 K": 9.9, "298 K": 16.2, "600 K": 30.6, "1000 K": 42.6}, "isochoric_heat_capacity_J_per_K_mol_atoms": {"50 K": 1.9, "100 K": 6.1, "200 K": 13.4, "298 K": 17.9, "600 K": 22.7, "1000 K": 24.1}, "isochoric_specific_heat_at_298_K_J_per_g_K": 0.412, "mean_on_site_force_constant_N_per_m": {"In": 209, "Cr": 413, "Te": 737, "O": 248}, "rms_displacement_along_one_axis_at_298_K_Å": {"In": 0.061, "Cr": 0.057, "Te": 0.051, "O": 0.071}, "rms_displacement_along_one_axis_at_0_K_Å": {"In": 0.032, "Cr": 0.035, "Te": 0.027, "O": 0.052}, "rms_displacement_by_axis_at_298_K_Å": {"In": {"c": 0.059, "perpendicular to c": 0.062}, "Cr": {"c": 0.065, "perpendicular to c": 0.052}, "Te": {"c": 0.056, "perpendicular to c": 0.048}, "O": {"c": 0.075, "perpendicular to c": 0.069}}}, "structure": {"cell": {"a": 5.097, "c": 9.161}, "sites": [["In", "2b", 0, 0, 0], ["Cr", "2c", "1/3", "2/3", 0.25], ["Te", "2d", "2/3", "1/3", 0.25], ["O", "12i", 0.0077, 0.3594, 0.6351]], "relaxed_in": "r²SCAN+U (U = 1 eV on Cr)", "starting_structure": "a calculated one from the Open Quantum Materials Database"}, "ground_state": {"method": "r²SCAN+U", "program": "dft", "energy_above_hull_meV_per_atom": 13, "magnetic_order": "antiferromagnetic"}, "notes_on_the_results": {"notes": ["The optical frequencies at Γ are without the shift of the longitudinal modes, which takes none above the highest.", "The zone's boundary is listed only where a wave doubles the cell. The softest mode there has 34% of its kinetic energy on Te, 27% on In, 25% on O and 14% on Cr, and moves the atoms mostly perpendicular to c.", "The forces are those of its calculated antiferromagnetic order at 0 K."]}, "run_times": {"this_property": ["r²SCAN+U single point, 134 runs (spin-polarised): from 31 s to 1.9 min (both of those: 36 atoms, 64 k-points) on 16 vCPUs, summing to 2.2 h.", "PBEsol+U single point (36 atoms, 24 k-points, spin-polarised): 23 s on 4 vCPUs (AMD EPYC).", "PBEsol+U single point (36 atoms, 90 k-points, spin-polarised): 17 s on 16 vCPUs (AMD EPYC).", "PBEsol+U relaxation (36 atoms, 24 k-points, spin-polarised, 6 steps): 20 s on 16 vCPUs (AMD EPYC).", "PBEsol+U single point with band energies, 2 runs (36 atoms, 90 k-points, spin-polarised): 21 s (bands at 10 k-points) and 47 s (bands at 47 k-points) on 16 vCPUs (AMD EPYC).", "PBEsol+U DFPT permittivity and Born charges with their ground state (36 atoms, 54 k-points, further k-points of its own for the field's response, spin-polarised): 2.5 min on 16 vCPUs (AMD EPYC).", "phonopy, phonon spectrum and thermal properties from given force constants (18 atoms): 8 s on 4 vCPUs (AMD EPYC).", "phonopy, phonon density of states from given force constants (18 atoms): 4 s on 4 vCPUs (AMD EPYC).", "phonopy, phonon dispersion from given force constants (18 atoms): 2 s on 4 vCPUs (AMD EPYC).", "Together these used 36 vCPU-hours."]}}